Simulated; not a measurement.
{"step": "CH3CCH3* → CH3CCH2* + H*", "face": "C54-TiSi₂(111)", "about": "Part of a network of reactions for the thermal atomic layer deposition of TiSi2 on itself. The slab was cut from the crystal at rev-vdW-DF2's lattice (a = 4.805, b = 8.267, c = 8.541 Å), and is 6.9 Å thick, with its lowest 42% of atoms held and Si outermost. In rev-vdW-DF2 it had the lowest surface energy of 26 endings of 9 low-index faces that aren't polar, each in its smallest cell, at chemical potentials midway between those of the film's equilibria with its two neighbouring solids. In rev-vdW-DF2's tests of this slab with Cl, CO and an adatom, a finer k-mesh than the energies' moved an energy of adsorption by up to 0.01 eV (1.1%), a wider cell (where the site was the same) by 0.006 eV (0.5%), and more held layers by 0.04 eV (3.5%), where the percentages are of those energies' mean size. The film is taken to be this form of the crystal, though it may grow in another, or be amorphous.", "method": "Plane-wave PAW DFT in our DFT code. rev-vdW-DF2 made the structures and vibrations, from starts that learned potentials proposed, and r²SCAN+rVV10, optB88-vdW and RPBE are single points on those structures. optB88-vdW is close kin to rev-vdW-DF2, so their agreement shows little, and RPBE has no dispersion, so it binds large fragments too weakly. A star marks what is adsorbed. Each fragment is alone in its cell on a clean face, where a film that grows is crowded and rough. Energies are electronic, with no zero-point energy unless they say so. The slab is Ti24Si48, with its lowest 30 atoms held, in a cell of 1.36 nm² by 22.5 Å, with a dipole correction. Its k-mesh is 2×2 shifted for structures and 3×3 for energies, which are extrapolated from a Gaussian smearing of 0.2 eV. Each energy had a search for lower electronic states. rev-vdW-DF2's also tested for a magnet, and the other methods have spin only where it found one. Wavenumbers are with the slab held still, so by the reduced mass the stretch of a bond to one of its atoms is too low, by up to about half where that atom is much the lighter. Reactants and products are each at their lowest found, and apart, from runs that aren't among those timed here. Atoms count as bonded within 1.22 times the sum of their covalent radii plus 0.1 Å, and hollows of different stacking aren't told apart.", "search": "The learned potential PET-MAD began 18 scans and 40 guesses with the bonds half made, and refined the lowest, which it also tried at 24 other places. Another learned potential climbed from 32 copies of the lowest tops. DFT tried 3 of the lowest paths, and a lower one may exist. Moves between sites and conformers are taken to be faster than the step. One calculator jumped between all these structures, which is the likely cause of any warning on its trajectory's energy.", "known_errors": ["Against 15 barriers of small molecules on Ru, Rh, Ir and NiAl, derived from measurements (three are those of functionals that match molecular beams, one of them RPBE), the mean absolute error was 0.41 eV (46% of the mean size) in rev-vdW-DF2, 0.50 (55%) in r²SCAN+rVV10, 0.35 (39%) in optB88-vdW and 0.16 (18%) in RPBE. On average rev-vdW-DF2 put the 7 from the gas 0.56 eV (77%) too low, the 5 splittings on the surface 0.29 eV (31%) too low and the 3 recombinations 0.28 eV (22%) too high. In rev-vdW-DF2, 29 differences between them of over 0.2 eV (0.87 on average) were 58% off, and 86% had the right sign. So rev-vdW-DF2 missed our pass mark (0.2 eV and 25%, with differences under 50% off and 85% right in sign). RPBE met it. Trends between faces are barely tested. No measured case had a halogen, a precursor or a large ligand, or was on Mo or a silicide.", "A random 162 steps were searched again on PET-MAD alone, about three times as hard and from another seed. In rev-vdW-DF2 its top was over 0.1 eV lower (about 14% of a typical barrier) in 24, and that much higher in 11. Only 10 of the lower ones were converged saddles that lead to the products, and those were at most 0.5 eV lower.", "As a test of the program alone, VASP made r²SCAN+rVV10 single points on the same structures for 1099 steps of smaller fragments without spin. Its barriers differed from our DFT code's by a mean 0.004 eV (0.6% of their mean size), and by at most 0.03."], "outcome": "The top is a saddle that was converged on DFT's forces, with a negative curvature along its mode. DFT relaxations from its two sides gave the structures before and after it. Those could stop at 0.05 eV/Å, so either may be a shelf and no true minimum.", "top_above_the_reactants_eV": {"rev-vdW-DF2": 0.41, "r²SCAN+rVV10": 0.41, "optB88-vdW": 0.48, "RPBE": 0.54, "range": "0.13 eV, 28% of their mean size (0.07 eV without RPBE)"}, "reaction_energy_eV": {"rev-vdW-DF2": -0.27, "r²SCAN+rVV10": -0.31, "optB88-vdW": -0.23, "RPBE": -0.11, "range": "0.20 eV, 87% of their mean size (0.08 eV without RPBE)", "signs": "agree"}, "rates": {"about": "By transition-state theory, at kT/h over the highest in free energy of the top and the two sides, with no tunnelling, diffusion or count of equivalent paths. Where two fragments meet, a constant is per site, and is to be multiplied by both coverages. The adsorbate's atoms vibrate harmonically on a rigid slab, with imaginary modes and those under 50 cm⁻¹ raised to that, which understates the entropy of what is loosely bound.", "°C": [200, 300, 400], "forward": {"rev-vdW-DF2_zero_point_change_to_the_top_eV": -0.13, "rev-vdW-DF2_prefactor_over_the_top_at_300_°C_per_s": "2.8e+12", "log10_rate_constant_per_s": {"rev-vdW-DF2": [9.4, 10.0, 10.4], "r²SCAN+rVV10": [9.4, 10.0, 10.4], "optB88-vdW": [8.7, 9.4, 9.8], "RPBE": [8.0, 8.8, 9.4], "range": [1.4, 1.2, 1.0], "range_without_RPBE": [0.7, 0.6, 0.6]}}, "backward": {"rev-vdW-DF2_zero_point_change_to_the_top_eV": -0.02, "rev-vdW-DF2_prefactor_over_the_top_at_300_°C_per_s": "1.4e+13", "log10_rate_constant_per_s": {"rev-vdW-DF2": [6.0, 7.3, 8.2], "r²SCAN+rVV10": [5.7, 7.0, 8.0], "optB88-vdW": [5.7, 7.0, 8.0], "RPBE": [6.4, 7.6, 8.5], "range": [0.7, 0.6, 0.5], "range_without_RPBE": [0.3, 0.3, 0.2]}}}, "in_rev-vdW-DF2": {"apart": {"CH3CCH3*": "C to 1 Si and 1 Ti", "CH3CCH2*": "C to 1 Si and 1 Ti (×2)", "H*": "H to 1 Si and 1 Ti"}, "along_the_path": {"before": {"eV_against_the_top_on_the_structures_mesh": -0.39, "parting_C1–H4_Å": 1.16, "bonded": "C to 1 Ti; H to 1 Ti; C to 1 Si and 1 Ti"}, "top": {"eV_against_the_top_on_the_structures_mesh": 0.0, "parting_C1–H4_Å": 1.72, "bonded": "C to 1 Ti; H to 1 Si and 1 Ti; C to 1 Si and 1 Ti"}, "after": {"eV_against_the_top_on_the_structures_mesh": -0.17, "parting_C1–H4_Å": 2.49, "bonded": "C to 1 Ti; H to 1 Si and 2 Ti; C to 1 Si and 1 Ti"}}, "at_the_top": {"bonds_to_the_slab_Å": {"C1–Ti(s)": [2.57], "H4–Si(s)": [1.78], "H4–Ti(s)": [1.84], "C5–Si(s)": [1.85], "C5–Ti(s)": [2.45]}, "own_bonds_Å": {"C1–H2": 1.09, "C1–H3": 1.1, "C1–C5": 1.41, "C5–C6": 1.51, "C6–H7": 1.1, "C6–H8": 1.1, "C6–H9": 1.1}, "bader_charge_e": -1.23, "bader_charges_e": {"C1": -0.12, "H2": 0.04, "H3": 0.04, "H4": -0.36, "C5": -0.88, "C6": 0.03, "H7": 0.0, "H8": 0.0, "H9": 0.01}, "work_function_eV": {"clean": 4.68, "with_it": 4.34}, "d_band_centre_of_the_bonded_atoms_when_clean_eV": 1.13, "largest_move_of_a_slab_atom_Å": 0.39, "wavenumbers_cm-1": "659i 105 155 184 204 263 296 427 513 676 854 933 972 996 1043 1162 1292 1347 1410 1412 1426 1452 2908 2960 2983 3005 3064", "structure_Å": "C1 0.00 0.00 1.63; H2 0.55 -0.94 1.65; H3 0.37 0.76 2.33; H4 1.07 0.35 0.32; C5 -1.36 0.01 1.29; C6 -2.28 0.98 2.01; H7 -1.80 1.97 2.13; H8 -3.23 1.13 1.49; H9 -2.49 0.59 3.02; Ti(s) -0.33 0.67 -0.83; Si(s) 1.64 -0.85 -0.85; Si(s) -1.96 -1.29 0.13"}}, "run_times": ["a search for a fragment's poses with the learned potential PET-MAD (81 atoms): 537 s on 16 vCPUs (Intel Xeon).", "a search for a step's saddles with the learned potential PET-MAD (81 atoms): 1,794 s on 16 vCPUs (Intel Xeon).", "rev-vdW-DF2 search for a saddle and its ends in our DFT code, with the learned potential PET-MAD choosing the steps, 2 runs (81 atoms): 239 to 543 s each on 16 vCPUs (AMD EPYC, Intel Xeon).", "rev-vdW-DF2 relaxation of a slab in our DFT code (72 atoms): 25 s on 16 vCPUs (AMD EPYC).", "rev-vdW-DF2 single point on a slab in our DFT code, with a search for lower electronic states, 3 runs (72 to 81 atoms): 15 to 193 s each on 16 vCPUs (AMD EPYC).", "r²SCAN+rVV10 single point on a slab in our DFT code, with a search for lower electronic states, 2 runs (72 to 81 atoms): 68 to 163 s each on 16 vCPUs (AMD EPYC).", "optB88-vdW single point on a slab in our DFT code, with a search for lower electronic states, 2 runs (72 to 81 atoms): 23 to 67 s each on 16 vCPUs (AMD EPYC, Intel Xeon).", "RPBE single point on a slab in our DFT code, with a search for lower electronic states, 2 runs (72 to 81 atoms): 26 to 31 s each on 16 vCPUs (AMD EPYC).", "searches for saddles and their ends with a learned potential, and not DFT (81 atoms): 17 s on one shared H100.", "rev-vdW-DF2 force constants of an adsorbate by finite differences in our DFT code, 2 runs (81 atoms): 335 to 349 s each on 16 vCPUs (AMD EPYC)."]}